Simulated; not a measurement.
{"formula": "Ir2TiGe", "space_group": "I4/mmm", "property": "relaxed structure and formation energy", "method": {"name": "r²SCAN", "program": "our DFT code", "known_error": "On alloys and other crystals with few anions or none in our tests, it missed measured formation enthalpies by 0.05 eV per atom and volumes by 1.5% on average. Its competing phases and elements may have used any of our builds. Put on one zero, their energies agreed within 0.13 meV per atom in nine of ten, but about one magnetic run in fifty ended in another state."}, "notes": ["A learned potential took the relaxation's first steps, and DFT finished it. No distortion of lower symmetry was looked for, except any that an order of spins or orbitals brings, so the crystal may be unstable against one.", "The values with spin–orbit coupling rest on a further run, with no atom moved. All the others leave it out. In our tests on six compounds, our DFT code and VASP differed by 0.01 eV per atom on average in the coupling's effect on the formation energy.", "The hull is built from a list of measured and predicted phases of these elements, in the same method. Most of those were relaxed by a learned potential and then loosely by DFT, which in a few left the potential's cell as it was.", "In our tests the cohesive energies of 22 transition metals missed by 0.4 eV per atom on average, and a compound carries its elements' errors in proportion.", "The states at the Fermi level are averaged over about 0.1 eV.", "The formation energy is relative to fcc Ir, ω-Ti (lower in r²SCAN than its usual form) and diamond Ge.", "Our list of phases has no other structure of this formula, so none was compared."], "structure": {"cell": {"a": 3.975, "c": 7.283}, "sites": [["Ir", "4d", 0, 0.5, 0.25], ["Ti", "2a", 0, 0, 0], ["Ge", "2b", 0, 0, 0.5]], "relaxed_in": "r²SCAN", "before_relaxation": {"source": "a calculated one from the Alexandria database", "space_group": "I4/mmm", "cell": {"a": 4.005, "c": 7.34}, "sites": [["Ir", "4d", 0, 0.5, 0.25], ["Ti", "2a", 0, 0, 0], ["Ge", "2b", 0, 0, 0.5]]}}, "values": {"formation_energy_eV_per_atom": -0.686, "energy_above_hull_meV_per_atom": 50, "cohesive_energy_eV_per_atom": 6.39, "band_gap_eV": 0.0, "states_at_fermi_level_per_eV_per_atom": 0.15, "unenhanced_sommerfeld_coefficient_mJ_per_K2_per_mol_of_atoms": 0.35, "density_g_per_cm3": 14.57, "volume_Å3_per_atom": 14.38, "magnetic_order": "none", "formation_energy_with_spin_orbit_eV_per_atom": -0.666, "band_gap_with_spin_orbit_eV": 0.0, "states_at_fermi_level_with_spin_orbit_per_eV_per_atom": 0.14, "dimensions_of_bonding": 3, "is_polar": false, "nearest_neighbours_Å": {"Ir–Ge": 2.7, "Ir–Ti": 2.7}, "neighbours": {"Ir": "4 Ti at 2.70 Å, 4 Ge at 2.70 Å and 4 Ir at 2.81 Å [cuboctahedron]", "Ti": "8 Ir at 2.70 Å and 4 Ge at 2.81 Å [cuboctahedron]", "Ge": "8 Ir at 2.70 Å and 4 Ti at 2.81 Å [cuboctahedron]"}, "shortest_distances_of_other_pairs_Å": {"Ti–Ti": 3.98, "Ge–Ge": 3.98}, "lowest_mixture_of_other_formulas": [{"formula": "Ti2Ir5Ge", "space_group": "Pbam", "share_of_atoms": 0.526, "formation_energy_eV_per_atom": -0.794, "structure_is_from": "Alexandria"}, {"formula": "TiIrGe", "space_group": "Pnma", "share_of_atoms": 0.355, "formation_energy_eV_per_atom": -0.776, "structure_is_from": "the Materials Project"}, {"formula": "Ir4Ge5", "space_group": "P-4c2", "share_of_atoms": 0.118, "formation_energy_eV_per_atom": -0.355, "structure_is_from": "the Materials Project"}], "energy_above_that_mixture_meV_per_atom": 50}, "notes_on_the_results": {"notes": ["No lower state came from starting with parallel spins.", "Its electrons could fill whole bands, but these overlap the next by at least 1.06 eV."]}, "run_times": {"relaxation_and_ground_state": ["The learned potential PET-MAD, first guess at the structure, which DFT may not use (4 atoms): 15 s on 4 vCPUs (AMD EPYC).", "Our DFT code, r²SCAN single point, 4 runs (4 atoms): from 5 s (144 k-points, spin-polarised) to 8 s (600 k-points, spin-polarised, light settings) on 4 vCPUs (AMD EPYC), summing to 24 s.", "Our DFT code, r²SCAN relaxation (4 atoms, 9×9×9 k-mesh, 6 steps): 9 s on 4 vCPUs (AMD EPYC).", "Our DFT code, r²SCAN relaxation (4 atoms, 3,888 k-points, 4 steps): 10 s on 16 vCPUs (AMD EPYC).", "Our DFT code, r²SCAN single point with band energies (4 atoms, 800 k-points, bands at 301 k-points): 12 s on 4 vCPUs (AMD EPYC).", "Our DFT code, r²SCAN single point with density of states (4 atoms, 15×15×15 k-mesh): 13 s on 4 vCPUs (AMD EPYC).", "Our DFT code, r²SCAN+SOC single point with density of states (4 atoms, 15×15×15 k-mesh): 22 s on 16 vCPUs (AMD EPYC).", "Together these used 13 vCPU-minutes."]}}